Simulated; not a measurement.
{"formula": "C10H24AlNO", "space_group": "P-1", "property": "refractive index and optical absorption", "method": {"name": "r²SCAN+rVV10 by independent particles, moved to HSE06's gap, without excitons, local fields, phonons or spin–orbit coupling", "program": "dft", "known_error": "In our tests on three crystals of molecules or rare-gas atoms the refractive index was 6 to 9% too high, partly because their relaxed cells are denser than the measured ones."}, "notes": ["The onsets rest on HSE06's gap, which is too narrow in such crystals, and leave out excitons, which lower a real edge and so take back much of that error, or reverse it. In our two tests, that gap lay 0.3 and 0.4 eV above the measured edge of absorption.", "The remaining notes are on the crystal's structure and ground state.", "In a crystal of molecules, the gap in r²SCAN+rVV10 was typically 35 to 45% narrower than by G₀W₀ in our tests."], "caution": "The crystal's structure or ground state is in some doubt; see the notes after the results.", "structure": {"cell": {"a": 8.448, "b": 8.864, "c": 9.529, "alpha": 69.25, "beta": 77.39, "gamma": 61.52}, "sites": [["N", "2i", -0.0198, 0.2755, 0.0525], ["H", "2i", 0.1152, 0.1437, 0.4979], ["H", "2i", 0.1473, 0.7775, 0.7292], ["H", "2i", 0.0648, 0.4027, 0.5988], ["H", "2i", 0.2019, 0.5487, 0.8298], ["H", "2i", 0.2863, -0.0713, 0.5768], ["H", "2i", 0.1998, 0.4626, 0.3172], ["H", "2i", 0.1528, 0.3543, 0.7695], ["H", "2i", 0.1166, 0.3753, 0.121], ["H", "2i", 0.1711, 0.1454, 0.2206], ["H", "2i", 0.291, 0.664, 0.8832], ["H", "2i", 0.144, 0.663, 0.4815], ["H", "2i", 0.321, 0.4929, 0.1419], ["H", "2i", 0.3401, 0.1104, 0.4861], ["H", "2i", 0.2563, 0.2069, 0.0307], ["H", "2i", 0.2985, 0.3261, 0.6065], ["H", "2i", 0.1956, 0.8488, 0.4092], ["H", "2i", 0.4305, 0.8531, 0.806], ["H", "2i", 0.3876, 0.0185, 0.89], ["H", "2i", 0.4271, 0.4191, 0.3102], ["H", "2i", 0.4324, 0.7251, 0.0471], ["H", "2i", 0.3781, 0.8844, 0.1414], ["H", "2i", 0.3707, 0.6287, 0.4531], ["H", "2i", 0.4976, 1.0256, 0.7094], ["H", "2i", 0.4737, 0.3414, 0.7801], ["Al", "2i", 0.0087, 0.8859, 0.1575], ["C", "2i", 0.1736, 0.6777, 0.8408], ["C", "2i", 0.2374, 0.0721, 0.5598], ["C", "2i", 0.2109, 0.114, 0.7085], ["C", "2i", 0.179, 0.3102, 0.6694], ["C", "2i", 0.1409, 0.2472, 0.1101], ["C", "2i", 0.2475, 0.7043, 0.2452], ["C", "2i", 0.2997, 0.5102, 0.2538], ["C", "2i", 0.2373, 0.7126, 0.4056], ["C", "2i", 0.3902, 0.996, 0.7839], ["C", "2i", 0.4032, 0.7468, 0.1577], ["O", "2i", 0.013, 0.106, 0.0357]], "relaxed_in": "r²SCAN+rVV10", "starting_structure": "a measured one from the Crystallography Open Database"}, "values": {"refractive_index_at_long_wavelengths": 1.6, "electronic_permittivity": 2.56, "refractive_index_at_589_nm": 1.62, "refractive_index_at_589_nm_by_polarisation": {"nearly perpendicular to the ab plane": 1.61, "at 35° from a": 1.62, "at 7° from b": 1.63}, "birefringence_at_long_wavelengths": 0.018, "birefringence_at_589_nm": 0.018, "abbe_number": 54, "onset_of_direct_absorption_at_1_per_μm_eV": 5.73, "onset_above_band_gap_eV": 0.23, "onset_of_direct_absorption_at_10_per_μm_eV": 6.77, "direct_absorption_at_589_nm_per_μm": 0, "efficiency_of_an_ideal_solar_cell_0.5_μm_thick_by_direct_absorption_percent": 0.0}, "ground_state": {"method": "r²SCAN+rVV10", "program": "dft", "energy_above_hull_meV_per_atom": 199, "magnetic_order": "none"}, "notes_on_the_results": {"notes": ["Every transition is moved up by 0.95 eV, which makes the least direct gap 5.54 eV, as in HSE06. The band gap in HSE06 is 5.50 eV, and without phonons nothing is absorbed between the two.", "The transition across r²SCAN+rVV10's least direct gap, at Γ, is weak: its Kane energy 2|p|²/m is 0.14 eV, as a mean over polarisations. The first transition at that point whose mean Kane energy is 1 eV or more lies 0.83 eV higher.", "Some polarisation reaches 1 per μm at 5.58 eV, and at 6.51 eV all of them do, a spread of 0.93 eV. The first polarisation lies nearly perpendicular to the bc plane and the last at 28° from c, 83° apart.", "Up to 13 eV, the mean ε₂, smoothed by 0.1 eV, has a peak of 2.7 at 10.5 eV.", "The remaining notes are on the crystal's structure and ground state.", "The crystal's relaxation moved far from the starting structure.", "Its volume ends 10% smaller than in the measured structure from which it began. The calculation leaves out thermal and zero-point expansion."]}, "run_times": {"this_property": ["HSE06 single point with band energies (74 atoms, 12 k-points, bands at 8 k-points): 21 s on 16 vCPUs (AMD EPYC).", "r²SCAN+rVV10 single point with independent-particle optics (74 atoms, 48 k-points, 235 bands, k·p interpolation between the k-points): 49 s on 16 vCPUs (AMD EPYC).", "r²SCAN+rVV10 single point with independent-particle optics (74 atoms, 48 k-points, 1 k-point for the optics, 111 empty bands): 59 s on 16 vCPUs (Intel Xeon).", "Together these used 34 vCPU-minutes."]}}